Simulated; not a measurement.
{"series": "Crystals in P-62m with 3 La, 3 Sn and 1+2 X in the primitive cell: Hall coefficients", "what_changes": "the element X, and at times its site or the structure's type", "about": "These values are gathered from the members' own records, and the series may have further members that aren't given here. A pair of members is compared in the methods that have both. The methods disagree on it if two put it in opposite orders, each by more than any stated margin, and it's otherwise too close to tell if one is within that margin. Signs are counted likewise. A percentage is null where the mean size is within the margin. Agreement between methods doesn't show that they're right.", "quantities": [{"quantity": "the mean weak-field Hall coefficient at 295 K, for equal mean free paths, in 1e-10 m³/C", "methods_and_checks": ["Plane-wave PAW DFT, on perfect crystals at zero pressure, some of which may really be disordered, or stable only at another pressure or temperature. The main method is r²SCAN. Every method takes the main one's 0 K lattice. The transport is semiclassical, and the scattering isn't calculated: all states are assumed to have equal paths. The mean is a third of the Hall tensor's trace, and is negative for electrons. Our Hall coefficients missed their lab check, which was fixed beforehand for equal paths. In 15 nonmagnetic compounds at room temperature, two of them silicides and none an aluminide, the main method's differed from the measured ones by a median 59%, with one sign wrong, and 5 of 14 elements' signs were wrong too. For equal times the compounds' differed by 57%, with no sign wrong. With the phonons' own scattering they differed by 39%, with no sign wrong, in the 14 that gave a value. Most of the measurements are of films or were read off figures, and three doubtful ones were left out. Other studies of three of our worst misses, which we looked for only afterwards, differ from those used by up to tenfold and lie nearer to ours, so these figures may overstate our errors up to twofold."], "members": [{"member": "LaRhSn (P-62m)", "note": "In HSE06 the program warned of a possible lower state, with a gap or unpaired spins, though true metals can get that warning too. None was searched for.", "r²SCAN": 1.72, "PBEsol": 1.6, "LAK": 1.81, "HSE06": 2.05, "r²SCAN with spin–orbit coupling": 1.68}, {"member": "LaPdSn (P-62m)", "note": "In r²SCAN its ρλ differs 3-fold between directions, so a polycrystal's Hall coefficient can lie far from this mean.", "r²SCAN": -10.8, "PBEsol": -8.75, "LAK": -11.2, "HSE06": -8.77, "r²SCAN with spin–orbit coupling": -10.6}, {"member": "LaPtSn (P-62m)", "note": "The mean Hall coefficient's sign depends on the scattering: r²SCAN's for equal paths is the opposite of that for equal times, and so may be wrong. In r²SCAN its ρλ differs 2.9-fold between directions, so a polycrystal's Hall coefficient can lie far from this mean.", "r²SCAN": -9.5, "PBEsol": -7.59, "LAK": -9.39, "HSE06": -3.59, "r²SCAN with spin–orbit coupling": -6.79}], "agreement": {"margin": 0.05, "all methods": {"on_each_member's_sign": {"agree": 3, "disagree": 0}, "on_each_pair's_order": {"agree": 3, "disagree": 0}}, "PBEsol against r²SCAN": {"on_each_member's_sign": {"agree": 3, "disagree": 0}, "on_each_pair's_order": {"agree": 3, "disagree": 0}, "mean_difference": 1.28, "mean_absolute_difference_as_percent_of_the_mean_size": 18.5, "mean_absolute_difference_in_changes_between_members_as_percent_of_their_mean_size": 17.3}, "LAK against r²SCAN": {"on_each_member's_sign": {"agree": 3, "disagree": 0}, "on_each_pair's_order": {"agree": 3, "disagree": 0}, "mean_difference": -0.0667, "mean_absolute_difference_as_percent_of_the_mean_size": 2.7, "mean_absolute_difference_in_changes_between_members_as_percent_of_their_mean_size": 4.1}, "HSE06 against r²SCAN": {"on_each_member's_sign": {"agree": 3, "disagree": 0}, "on_each_pair's_order": {"agree": 3, "disagree": 0}, "mean_difference": 2.76, "mean_absolute_difference_as_percent_of_the_mean_size": 37.6, "mean_absolute_difference_in_changes_between_members_as_percent_of_their_mean_size": 44.6}, "r²SCAN with spin–orbit coupling against r²SCAN": {"on_each_member's_sign": {"agree": 3, "disagree": 0}, "on_each_pair's_order": {"agree": 3, "disagree": 0}, "mean_difference": 0.957, "mean_absolute_difference_as_percent_of_the_mean_size": 13.4, "mean_absolute_difference_in_changes_between_members_as_percent_of_their_mean_size": 22.0}}}, {"quantity": "the mean weak-field Hall coefficient at 295 K, for equal relaxation times, in 1e-10 m³/C", "methods_and_checks": ["Plane-wave PAW DFT, on perfect crystals at zero pressure, some of which may really be disordered, or stable only at another pressure or temperature. The main method is r²SCAN. Every method takes the main one's 0 K lattice. The transport is semiclassical, and the scattering isn't calculated: all states are assumed to have equal times. The mean is a third of the Hall tensor's trace, and is negative for electrons. Our Hall coefficients missed their lab check, which was fixed beforehand for equal paths. In 15 nonmagnetic compounds at room temperature, two of them silicides and none an aluminide, the main method's differed from the measured ones by a median 59%, with one sign wrong, and 5 of 14 elements' signs were wrong too. For equal times the compounds' differed by 57%, with no sign wrong. With the phonons' own scattering they differed by 39%, with no sign wrong, in the 14 that gave a value. Most of the measurements are of films or were read off figures, and three doubtful ones were left out. Other studies of three of our worst misses, which we looked for only afterwards, differ from those used by up to tenfold and lie nearer to ours, so these figures may overstate our errors up to twofold."], "members": [{"member": "LaRhSn (P-62m)", "note": "In HSE06 the program warned of a possible lower state, with a gap or unpaired spins, though true metals can get that warning too. None was searched for.", "r²SCAN": 1.75, "PBEsol": 2.03, "LAK": 1.69, "HSE06": 1.07, "r²SCAN with spin–orbit coupling": 2.4}, {"member": "LaPdSn (P-62m)", "note": "In r²SCAN its ρλ differs 3-fold between directions, so a polycrystal's Hall coefficient can lie far from this mean.", "r²SCAN": -3.63, "PBEsol": -4.89, "LAK": -3.71, "HSE06": -2.32, "r²SCAN with spin–orbit coupling": -3.32}, {"member": "LaPtSn (P-62m)", "note": "The mean Hall coefficient's sign depends on the scattering: r²SCAN's for equal paths is the opposite of that for equal times, and so may be wrong. In r²SCAN its ρλ differs 2.9-fold between directions, so a polycrystal's Hall coefficient can lie far from this mean.", "r²SCAN": 2.81, "PBEsol": 2.89, "LAK": 1.38, "HSE06": 1.42, "r²SCAN with spin–orbit coupling": -2.08}], "agreement": {"margin": 0.05, "all methods": {"on_each_member's_sign": {"agree": 2, "disagree": 1}, "on_each_pair's_order": {"agree": 2, "disagree": 1}}, "PBEsol against r²SCAN": {"on_each_member's_sign": {"agree": 3, "disagree": 0}, "on_each_pair's_order": {"agree": 3, "disagree": 0}, "mean_difference": -0.3, "mean_absolute_difference_as_percent_of_the_mean_size": 19.8, "mean_absolute_difference_in_changes_between_members_as_percent_of_their_mean_size": 23.9}, "LAK against r²SCAN": {"on_each_member's_sign": {"agree": 3, "disagree": 0}, "on_each_pair's_order": {"agree": 2, "disagree": 1}, "mean_difference": -0.523, "mean_absolute_difference_as_percent_of_the_mean_size": 19.2, "mean_absolute_difference_in_changes_between_members_as_percent_of_their_mean_size": 21.3}, "HSE06 against r²SCAN": {"on_each_member's_sign": {"agree": 3, "disagree": 0}, "on_each_pair's_order": {"agree": 3, "disagree": 0}, "mean_difference": -0.253, "mean_absolute_difference_as_percent_of_the_mean_size": 41.3, "mean_absolute_difference_in_changes_between_members_as_percent_of_their_mean_size": 41.9}, "r²SCAN with spin–orbit coupling against r²SCAN": {"on_each_member's_sign": {"agree": 2, "disagree": 1}, "on_each_pair's_order": {"agree": 2, "disagree": 1}, "mean_difference": -1.31, "mean_absolute_difference_as_percent_of_the_mean_size": 71.4, "mean_absolute_difference_in_changes_between_members_as_percent_of_their_mean_size": 86.0}}}, {"quantity": "the transverse magnetoresistance at 295 K, in 10 T and for a path of 10 nm, in %", "methods_and_checks": ["Plane-wave PAW DFT, on perfect crystals at zero pressure, some of which may really be disordered, or stable only at another pressure or temperature. The main method is r²SCAN. Every method takes the main one's 0 K lattice. The transport is semiclassical, and the scattering isn't calculated: all states are assumed to have equal paths. It's a mean over three axes at right angles, and has no lab check."], "members": [{"member": "LaRhSn (P-62m)", "note": "In HSE06 the program warned of a possible lower state, with a gap or unpaired spins, though true metals can get that warning too. None was searched for.", "r²SCAN": 2.8, "PBEsol": 2.7, "LAK": 2.8, "HSE06": 2.6, "r²SCAN with spin–orbit coupling": 2.6}, {"member": "LaPdSn (P-62m)", "r²SCAN": 1.0, "PBEsol": 0.92, "LAK": 1.1, "HSE06": 0.96, "r²SCAN with spin–orbit coupling": 0.96}, {"member": "LaPtSn (P-62m)", "r²SCAN": 1.2, "PBEsol": 1.2, "LAK": 1.2, "HSE06": 1.0, "r²SCAN with spin–orbit coupling": 1.2}], "agreement": {"margin": 0.01, "all methods": {"on_each_member's_sign": {"agree": 3, "disagree": 0}, "on_each_pair's_order": {"agree": 3, "disagree": 0}}, "PBEsol against r²SCAN": {"on_each_member's_sign": {"agree": 3, "disagree": 0}, "on_each_pair's_order": {"agree": 3, "disagree": 0}, "mean_difference": -0.06, "mean_absolute_difference_as_percent_of_the_mean_size": 3.6, "mean_absolute_difference_in_changes_between_members_as_percent_of_their_mean_size": 5.6}, "LAK against r²SCAN": {"on_each_member's_sign": {"agree": 3, "disagree": 0}, "on_each_pair's_order": {"agree": 3, "disagree": 0}, "mean_difference": 0.0333, "mean_absolute_difference_as_percent_of_the_mean_size": 2.0, "mean_absolute_difference_in_changes_between_members_as_percent_of_their_mean_size": 5.6}, "HSE06 against r²SCAN": {"on_each_member's_sign": {"agree": 3, "disagree": 0}, "on_each_pair's_order": {"agree": 3, "disagree": 0}, "mean_difference": -0.147, "mean_absolute_difference_as_percent_of_the_mean_size": 8.8, "mean_absolute_difference_in_changes_between_members_as_percent_of_their_mean_size": 8.9}, "r²SCAN with spin–orbit coupling against r²SCAN": {"on_each_member's_sign": {"agree": 3, "disagree": 0}, "on_each_pair's_order": {"agree": 3, "disagree": 0}, "mean_difference": -0.08, "mean_absolute_difference_as_percent_of_the_mean_size": 4.8, "mean_absolute_difference_in_changes_between_members_as_percent_of_their_mean_size": 11.1}}}]}